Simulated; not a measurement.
{"formula": "CrNiPd4", "space_group": "C2/m", "property": "electric field gradients and quadrupole couplings", "method": {"name": "r²SCAN", "program": "our DFT code", "known_error": "These runs use our DFT code's usual PAW data, as the ground state did."}, "notes": ["The gradients are for atoms at rest. Vzz is the tensor's principal value of largest size. A coupling is the size of eQVzz/h, for the isotope's tabulated quadrupole moment Q (Stone, IAEA, INDC(NDS)-0833, 2021). A site's number counts its element's sites in the structure's order.", "The remaining notes are on the crystal's structure and ground state.", "r²SCAN puts the magnetic metals Cr, Fe and Co too low in energy beside many of their compounds, so one that has been made can seem unstable, most of all where that element is among its competing phases.", "r²SCAN can give a metal moments that are too large, or that the real one lacks, and can choose the wrong order."], "caution": "Some of these results are doubtful; see the notes after them.", "values": {"sites": {"Cr": {"Vzz_1e21_V_per_m2": -1.42, "asymmetry": 0.82, "isotope": "53Cr", "quadrupole_coupling_size_MHz": 5.15, "highest_NQR_line_MHz": 2.85}, "Ni": {"Vzz_1e21_V_per_m2": 2.69, "asymmetry": 0.62, "isotope": "61Ni", "quadrupole_coupling_size_MHz": 10.5, "highest_NQR_line_MHz": 5.59}, "Pd1": {"Vzz_1e21_V_per_m2": 3.28, "asymmetry": 0.67, "isotope": "105Pd", "quadrupole_coupling_size_MHz": 52.3, "highest_NQR_line_MHz": 14.6}, "Pd2": {"Vzz_1e21_V_per_m2": 2.59, "asymmetry": 0.74, "isotope": "105Pd", "quadrupole_coupling_size_MHz": 41.3, "highest_NQR_line_MHz": 11.4}}}, "structure": {"cell": {"a": 8.852, "b": 3.674, "c": 5.529, "beta": 108.45}, "sites": [["Cr", "2a", 0, 0, 0], ["Ni", "2c", 0, 0, 0.5], ["Pd", "4i", 0.3397, 0, 0.6681], ["Pd", "4i", 0.3389, 0, 0.1724]], "relaxed_in": "r²SCAN", "starting_structure": "a calculated one from the Alexandria database"}, "ground_state": {"method": "r²SCAN", "program": "our DFT code", "energy_above_hull_meV_per_atom": 51, "magnetic_order": "ferrimagnetic"}, "notes_on_the_results": {"notes": ["At Cr, a coarser mesh of k-points changes the gradient by 9%.", "The gradient at Pd1 and Pd2 is what is left of large parts that cancel. In our repeats of gradients over 0.3 × 10²¹ V/m² that passed our other checks, our DFT code's and VASP's sizes differed by over a quarter at 3 of 36 sites of Pd.", "The gradient at Ni is less sure than the known error says. In our repeats of gradients over 0.3 × 10²¹ V/m² that passed our other checks, our DFT code's and VASP's sizes differed by over a quarter at 17 of 48 sites of Ni, against 4% of the sites of most other elements.", "At Ni, Pd1 and Pd2, a coarser mesh of k-points may change the gradient by up to a quarter, or by 0.04 × 10²¹ V/m² where it is small.", "The gradients are those of the magnetic state, whose order, uneven filling of the orbitals or slight distortion can give a site a gradient or an asymmetry that the structure's symmetry forbids. Where it makes a site's atoms differ, the largest is given. Vzz runs from −1.42 to −0.90 at Cr and from +2.33 to +2.59 at Pd2. An NQR line leaves out the hyperfine field of that order, which would split it.", "Where the asymmetry is near 1, Vzz's sign and axis say little.", "The remaining notes are on the crystal's structure and ground state.", "A non-collinear magnetic order, of which none was calculated, is likely to be lower.", "In its magnetic order, a distortion strains the crystal by up to 0.4% and shifts atoms by up to 0.02 Å, which is averaged out in the structure that is given."]}, "run_times": {"this_property": ["Our DFT code, r²SCAN single point with electric field gradients (12 atoms, 1,170 k-points, spin-polarised): 7.8 min on 16 vCPUs (Intel Xeon).", "Our DFT code, r²SCAN single point with electric field gradients on a coarser k-mesh as a check (12 atoms, 576 k-points, spin-polarised): 4.0 min on 16 vCPUs (Intel Xeon).", "Together these used 3.2 vCPU-hours."]}}